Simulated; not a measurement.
{"formula": "HgSb4S8", "space_group": "C2/m", "property": "relaxed structure and ground state", "method": {"name": "revPBE+D3", "program": "dft", "in_general": "The crystal is relaxed with density functional theory in a plane-wave PAW code, using revPBE+D3, with spin. That is revPBE, a GGA functional, with the D3(BJ) correction for dispersion forces. DFT starts from a learned potential's guess (PET-MAD or PET-OMat) where that lies near the starting structure, and from the starting structure too where the guess goes far. A few collinear magnetic orders are tried wherever a moment survives, and the relaxation keeps the starting symmetry unless such an order lowers it. All this is at 0 K, for perfectly ordered crystals, without zero-point energy, spin–orbit coupling or a Hubbard U."}, "values": {"volume_Å3_per_atom": 22.41, "density_g_per_cm3": 5.38, "formation_energy_eV_per_atom": -0.321, "band_gap_eV": 0.82, "least_direct_gap_eV": 1.16, "magnetic_order": "none"}, "structure": {"cell": {"a": 15.048, "b": 3.861, "c": 11.16, "beta": 116.02}, "sites": [["Hg", "2a", 0, 0, 0], ["Sb", "4i", 0.3334, 0, 0.1606], ["Sb", "4i", 0.3732, 0, 0.5832], ["S", "4i", 0.0255, 0, 0.8062], ["S", "4i", 0.0765, 0, 0.5553], ["S", "4i", 0.2253, 0, 0.3575], ["S", "4i", 0.3067, 0, 0.9207]], "relaxed_in": "revPBE+D3", "starting_structure": "a measured one from the Crystallography Open Database", "before_relaxation": {"space_group": "C2/c", "cell": {"a": 21.426, "b": 3.995, "c": 30.154, "beta": 104.26}, "sites": [["Hg", "4a", 0, 0, 0], ["Hg", "4e", 0, 0.4966, 0.25], ["Sb", "8f", 0.0747, 0.062, 0.8695], ["Sb", "8f", 0.0751, 0.4411, 0.1194], ["Sb", "8f", 0.2133, 0.435, 0.0423], ["Sb", "8f", 0.2137, 0.1015, 0.7917], ["S", "8f", 0.0394, 0.0128, 0.6727], ["S", "8f", 0.0387, 0.4879, 0.4226], ["S", "8f", 0.0936, 0.0013, 0.5595], ["S", "8f", 0.0937, 0.4915, 0.3101], ["S", "8f", 0.1814, 0.4673, 0.2278], ["S", "8f", 0.1817, 0.0138, 0.978], ["S", "8f", 0.2224, 0.0226, 0.6487], ["S", "8f", 0.2219, 0.4866, 0.8986]]}}, "measured": ["The calculation began from the structure of COD 9017849 (Borisov et al., Crystallography Reports 55, 224, 2010)."], "notes_on_the_results": {"notes": ["Relaxed HgSb₄S₈: space group C2/m, 13 atoms in the primitive cell, 22.41 Å³ per atom, 5.38 g/cm³", "The crystal began in space group C2/c with 52 atoms in the primitive cell, and ended within 0.03 Å of this higher symmetry.", "Neighbours: Hg has 2 S at 2.36 Å (180° apart) [4 more S at 3.27 Å]. Sb1 has 6 S (5 at 2.53 to 2.77 and 1 at 3.26 Å) [2 more S at 3.44 Å]. Sb2 has 7 S (5 at 2.53 to 2.78 and 2 at 3.19 Å) [2 more S at 3.74 Å]. S1 has 1 Hg at 2.36 Å and 4 Sb (2 at 2.77 and 2 at 3.19 Å). S2 has 1 S at 2.08 Å and 2 Sb at 2.78 Å. S3 has 4 Sb (1 at 2.53, 2 at 2.69 and 1 at 3.26 Å). S4 has 3 Sb (1 at 2.53 and 2 at 2.71 Å). The shortest Sb–Sb distance is 3.86 Å and Hg–Hg 3.86 Å.", "The strongest bonds, judged by their lengths, form layers, and the shortest contact between those is Sb–S at 3.19 Å.", "DFT ends in this structure both from the starting structure and from a learned potential's guess.", "Formation energy: −0.321 eV per atom, from bcc Hg (space group Im-3m; revPBE+D3 puts this form 12 meV per atom lower than α-Hg), rhombohedral Sb (space group R-3m) and orthorhombic S₈ (space group Fddd).", "Magnetism: no moments survive from a start with parallel spins.", "Band gap (revPBE+D3): 0.82 eV, indirect, from Γ to a point near k = (0.7, 0, −0.09). The least direct gap is 1.16 eV, at a point near k = (0.43, 0, −0.13). Here k is in the reciprocal axes of the conventional cell."]}, "run_times": {"this_calculation": ["The learned potential PET-MAD, first guess at the structure, which DFT may not use (52 atoms): 16 s on 4 vCPUs (Intel Xeon).", "revPBE+D3 single point, 4 runs (52 atoms): from 16 s (12 k-points, spin-polarised) to 46 s (80 k-points) on 16 vCPUs (AMD EPYC), summing to 1.8 min.", "revPBE+D3 single point, 2 runs (13 atoms): 13 s (36 k-points, spin-polarised) and 18 s (160 k-points) on 4 vCPUs (Intel Xeon).", "revPBE+D3 relaxation, 7 runs: from 5 s (13 atoms, 144 k-points, 2 steps) to 2.4 min (52 atoms, 20 k-points, 7 steps) on 16 vCPUs, summing to 5.6 min.", "revPBE+D3 single point with band energies (13 atoms, 96 k-points, bands at 132 k-points): 8 s on 16 vCPUs (AMD EPYC).", "revPBE+D3 single point with band energies, 2 runs (13 atoms, 96 k-points): 13 s (bands at 25 k-points) and 17 s (bands at 55 k-points) on 4 vCPUs (Intel Xeon).", "s-dftd3, D3 dispersion energies at several volumes (13 atoms): 1 s on 4 vCPUs (AMD EPYC).", "Together these used 2.1 vCPU-hours."]}}